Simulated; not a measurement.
{"formula": "Cs4Ni3F10", "space_group": "Cmce", "property": "refractive index and optical absorption", "method": {"name": "r²SCAN+U by independent particles, moved to HSE06's gap, without excitons, local fields, phonons or spin–orbit coupling", "program": "dft", "known_error": "We have no test on magnets, and in our tests on 54 other crystals with direct gaps over 1.2 eV, it missed the refractive index measured below the gap by 3% on average."}, "notes": ["In a magnet one shift for all transitions is crude, and those within an ion's own shell, which colour many such crystals, are missing.", "The onsets share the error of HSE06's gap. In our tests on 44 magnetic insulators of 3d metals, HSE06 missed the measured gap, mostly an edge of absorption, by 0.7 eV on average, and was usually too wide.", "Coordinates of k are in the reciprocal axes of the conventional cell.", "The remaining notes are on the crystal's structure and ground state.", "In our tests on five chlorides and bromides, the gap in r²SCAN with a U was up to 1.5 eV too narrow. We have tested no fluoride, whose gap may be several eV too narrow.", "r²SCAN+U can choose the wrong magnetic order, or give one to a crystal that really has none."], "structure": {"cell": {"a": 6.146, "b": 14.472, "c": 13.717}, "sites": [["Cs", "8f", 0, 0.0467, 0.3609], ["Cs", "8f", 0, 0.2457, 0.1123], ["Ni", "4a", 0, 0, 0], ["Ni", "8f", 0, 0.1172, 0.8461], ["F", "8e", 0.25, 0.3883, 0.25], ["F", "8f", 0, 0.0264, 0.1437], ["F", "8f", 0, 0.2489, 0.3507], ["F", "16g", 0.2135, 0.0987, 0.9612]], "relaxed_in": "r²SCAN+U (U = 2.4 eV on Ni)", "starting_structure": "a measured one from the Crystallography Open Database"}, "values": {"refractive_index_at_long_wavelengths": 1.54, "electronic_permittivity": 2.38, "refractive_index_at_589_nm": 1.55, "refractive_index_at_589_nm_by_polarisation": {"along a": 1.55, "along b": 1.56, "along c": 1.55}, "birefringence_at_long_wavelengths": 0.003, "birefringence_at_589_nm": 0.003, "abbe_number": 75, "onset_of_direct_absorption_at_1_per_μm_eV": 6.26, "onset_above_band_gap_eV": 0.04, "onset_of_direct_absorption_at_10_per_μm_eV": 7.03, "direct_absorption_at_589_nm_per_μm": 0, "efficiency_of_an_ideal_solar_cell_0.5_μm_thick_by_direct_absorption_percent": 0.0}, "ground_state": {"method": "r²SCAN+U", "program": "dft", "energy_above_hull_meV_per_atom": 0, "magnetic_order": "antiferromagnetic"}, "notes_on_the_results": {"notes": ["Every transition is moved up by 1.13 eV, which makes the least direct gap 6.25 eV, as in HSE06. The band gap in HSE06 is 6.22 eV, and without phonons nothing is absorbed between the two.", "The transition across r²SCAN+U's least direct gap, at the zone-boundary point k = (0.5, 0.5, 0.5), is weak: its Kane energy 2|p|²/m is 0.02 eV, as a mean over polarisations (0.00 along a, 0.00 along b and 0.06 along c). That is summed over the 2 transitions within about 0.03 eV of the lowest. No transition at that point up to 3.0 eV higher has a mean Kane energy of 1 eV.", "Some polarisation reaches 1 per μm at 6.25 eV, and at 6.40 eV all of them do, a spread of 0.14 eV. By axis, it is first reached at 6.28 eV along a, 6.40 eV along b and 6.25 eV along c.", "Up to 13 eV, the mean ε₂, smoothed by 0.1 eV, has peaks of 0.35 at 7.1 eV, 0.85 at 8.4 eV, 1.3 at 9.3 eV and 1.6 at 10.8 eV."]}, "run_times": {"this_property": ["HSE06 single point with band energies (34 atoms, 12 k-points, bands at 4 k-points, spin-polarised): 56 s on 32 vCPUs (AMD EPYC).", "r²SCAN+U single point with independent-particle optics (34 atoms, 80 k-points, 40-point k-mesh for the optics, 311 bands, k·p interpolation between the k-points, spin-polarised): 2.2 min on 16 vCPUs (AMD EPYC).", "r²SCAN+U single point with independent-particle optics (34 atoms, 80 k-points, 1 k-point for the optics, 102 empty bands, spin-polarised): 2.8 min on 16 vCPUs (AMD EPYC).", "Together these used 1.9 vCPU-hours."]}}